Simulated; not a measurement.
{"formula": "MgAl2Se4", "space_group": "R-3m", "property": "point defect", "of": {"defect": "Al vacancy"}, "method": {"name": "HSE06 supercell at one k-point, with the atoms held where r²SCAN+rVV10 left them after a search in PBEsol, and corrected for its size", "program": "VASP 6.6.1, with our DFT code for the band gap and the permittivities, and pydefect 0.10.1 for the correction", "known_error": "This sort of defect wasn't checked systematically, but donors' levels deeper than 0.1 eV were 0.3 eV from measured ones on average, and anion vacancies' 0.5 eV."}, "notes": ["Charges from +1 to −3 were calculated, in a supercell of 49 atoms whose images lie 10.3 Å apart. There, at one mean-value k-point, away from Γ, VASP relaxed 27 defect structures with PBEsol, and then, with r²SCAN+rVV10, the best at each charge that the defect held. A relaxation stops, often at its first step in the second functional, once it is predicted to gain under 4 meV more in the first or 8 meV in the second, and that gain is counted. One that runs out of steps may have up to 50 meV left. The size correction (after Kumagai and Oba) uses a static permittivity of 6.4 to 9.0 by axis.", "At a charge of −1 or above, the vacancy's holes can bond the anions around it in many ways. So further starting structures brought those anions together, or moved one towards the empty site. The most promising new structures, if any, were also relaxed in r²SCAN+rVV10, and count where it finds them clearly lower. A still lower one isn't ruled out.", "Only the nearest neighbours are listed, so longer bonds may be left out.", "The remaining notes are on the crystal's structure and ground state.", "The gap in r²SCAN+rVV10 is typically 20 to 30% too narrow, by our tests."], "caution": "The crystal's structure or ground state is in some doubt; see the notes after the results.", "structure": {"cell": {"a": 3.875, "c": 38.693}, "sites": [["Mg", "3a", 0, 0, 0], ["Al", "6c", 0, 0, 0.2372], ["Se", "6c", 0, 0, 0.1234], ["Se", "6c", 0, 0, 0.2962]], "relaxed_in": "r²SCAN+rVV10", "starting_structure": "a calculated one from the Materials Project"}, "values": {"host_band_gap_eV": 2.08, "stable_charges": [1, -1, -3], "further_charges_may_be_stable": true, "transition_levels": [{"charges": "+1/-1", "above_valence_band_eV": 0.69, "below_conduction_band_eV": 1.39}, {"charges": "-1/-3", "above_valence_band_eV": 1.24, "below_conduction_band_eV": 0.84}]}, "ground_state": {"method": "r²SCAN+rVV10", "program": "our DFT code", "energy_above_hull_meV_per_atom": 23, "magnetic_order": "none"}, "notes_on_the_results": {"notes": ["VASP then ran HSE06 on five of the defect's structures and on the perfect cell, with the atoms held. Those are the states that were stable in r²SCAN or might become so, and the hybrid hasn't tested any other charge. The valence-band top is the perfect cell's highest level, moved by r²SCAN's step from its k-point to the true top, and the gap of 2.1 eV is HSE06's by our DFT code.", "As the Fermi level rises through the gap, the defect's charge goes from +1 to −1, then −3. (+1/−1) lies 0.69 eV above the valence-band top and 1.39 eV below the conduction-band bottom. It takes more than one electron at once, but there the charge 0 lies 0.04 eV higher, so near that a negative U isn't shown. (−1/−3) lies 1.24 eV above the valence-band top and 0.84 eV below the conduction-band bottom. It takes more than one electron at once, but there the charge −2 lies 0.02 eV higher, so near that a negative U isn't shown.", "Counting from the valence-band top, the study from r²SCAN+rVV10's energies, in the same gap, has (+1/−1) at 0.68 eV; (−1/−2) at 1.01 eV; (−2/−3) at 1.27 eV.", "At a charge of −3, its 4 nearest Se (at first 2.29 to 2.47 Å away) move by up to 0.1 Å outwards and 0.1 Å inwards. At a charge of −1, one Se atom nearby moves 1.1 Å towards the site, and then has 1 Se at 2.43 Å and 2 Al at 2.53 Å, while one other Se atom moves 0.5 Å towards the site. At a charge of +1, one Se atom nearby moves 2.1 Å, and then has 4 Se at 2.62 to 2.85 Å and 2 Al at 2.89 Å.", "The remaining notes are on the crystal's structure and ground state.", "The crystal lies 23 meV per atom above another structure of this formula, one built by analogy with a form of ZnAl₂Se₄, in space group I-4."]}, "run_times": {"this_property": ["Our DFT code, r²SCAN single point, 2 runs (7 atoms): 10 s (256 k-points) and 11 s (64 k-points) on 4 vCPUs.", "Our DFT code, r²SCAN single point with band energies, 3 runs (7 atoms): from 6 s (128 k-points, bands at 4 k-points) to 9 s (64 k-points, bands at 59 k-points) on 4 vCPUs, summing to 23 s.", "Our DFT code, HSE06 single point with band energies (7 atoms, 64 k-points, bands at 2 k-points): 21 s on 16 vCPUs (AMD EPYC).", "Our DFT code, r²SCAN DFPT Γ-point phonons, permittivity and Born charges with their ground state (7 atoms, 98 k-points, 392-point k-mesh for the density and further k-points of its own for the field's response): 3.4 min on 4 vCPUs (Intel Xeon Platinum 8259CL).", "pydefect, finite-size charge corrections, 36 runs: 2 to 4 s each on 4 vCPUs (Intel Xeon), summing to 79 s.", "Its runs, timed or not, include those on the perfect crystal, and the semilocal search for the defect's structures."]}}